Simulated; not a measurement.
{"formula": "In3AlAs4", "space_group": "P-43m", "property": "a dopant's or impurity's charge states, levels and formation energy", "of": {"defect": "B on As's site"}, "series": ["Guests on As's site in In3AlAs4 (P-43m)", "B on As's site in different crystals"], "results": {"r²SCAN+rVV10": {"method": {"name": "r²SCAN+rVV10 supercell at one k-point, searched from several starting structures in PBEsol, corrected for its size, and set against HSE06's band edges", "program": "VASP 6.6.1 for the supercells and the alignment of the band edges, and our DFT code for the host's permittivities, gap in HSE06 and competing phases, with our own scripts for the search, the relaxations and the size correction", "known_error": "As it's run here, against 16 measured levels of s and p elements on a site (12 in Si or Ge), this method was 0.09 eV off on average, or 7% of the gap (34% at worst), where guessing mid-gap is 31% off. That passed our mark. It gave no value for 2 more. The tests of the method as it's run here weren't blind: the calculation, and our rules for which values count, were refined after results on those cases had been seen, though nothing was fitted to them. Formation energies were checked only for 8 interstitial 3d metals in Si, and were 0.43 eV (16%) from measured ones on average, and mostly too low.", "formation_energies": "They are VASP's, all shifted by under 0.01 eV, which is our DFT code's difference from it on single points at a charge of −2, each with its own elements. That is because VASP's PAW files here are lighter."}, "values": {"host_band_gap_in_HSE06_eV": 1.04, "stable_charges": [0, -1, -2], "further_charges_may_be_stable": true, "transition_levels": [{"charges": "0/-1", "above_valence_band_eV": 0.0, "below_conduction_band_eV": 1.04}, {"charges": "-1/-2", "above_valence_band_eV": 0.48, "below_conduction_band_eV": 0.55}], "formation_energy_with_fermi_level_at_valence_band_top_eV": {"0": 3.39, "-1": 3.39, "-2": 3.87}, "formation_energy_with_fermi_level_in_mid_gap_eV": 2.84, "growth_for_these_energies": {"favours_the_defect": "most", "chemical_potentials_from_elements_at_0_K_eV": {"B": -0.12, "As": -0.72}, "in_equilibrium_with": ["the phases into which the crystal would decompose, in its place", "elemental In", "solid B₆As from the Materials Project", "solid InAs from the Materials Project"]}, "unpaired_electrons": {"0": 0, "-1": 1, "-2": 0}}, "bader_charges": {"method": "Bader's partition of r²SCAN+rVV10's density in our DFT code, on VASP's structures and spins, in units of e. They are usually much smaller than formal charges.", "by_the_cell's_charge": {"0": {"guest": -1.17, "atom_that_it_replaces": -1.15, "nearest_neighbours": [{"element": "In", "count": 3, "mean_charge": 0.77, "in_the_perfect_crystal": 0.84}, {"element": "Al", "count": 1, "mean_charge": 2.07, "in_the_perfect_crystal": 2.08}]}, "−1": {"guest": -1.25, "atom_that_it_replaces": -1.15, "nearest_neighbours": [{"element": "In", "count": 3, "mean_charge": 0.76, "in_the_perfect_crystal": 0.84}, {"element": "Al", "count": 1, "mean_charge": 2.06, "in_the_perfect_crystal": 2.08}]}, "−2": {"guest": -1.31, "atom_that_it_replaces": -1.15, "nearest_neighbours": [{"element": "In", "count": 3, "mean_charge": 0.73, "in_the_perfect_crystal": 0.84}, {"element": "Al", "count": 1, "mean_charge": 2.03, "in_the_perfect_crystal": 2.08}]}}}, "second_code": {"method": "Our DFT code repeated the stable states in r²SCAN+rVV10 as single points on VASP's structures and spins, with its own PAW files and its own energies of the elements. It then searched each for a lower electronic state, with the spin free and the atoms held. The structures, the band edges, any change in a larger supercell and any hydrogen-like estimate are taken from the first calculation, so those aren't checked.", "levels_above_valence_band": {"(0/−1)": {"VASP_eV": 0.0, "dft_eV": 0.0, "difference_as_percent_of_the_gap": 0.0}, "(−1/−2)": {"VASP_eV": 0.48, "dft_eV": 0.47, "difference_as_percent_of_the_gap": -1.6}}, "formation_energy_from_the_elements_in_mid_gap": {"VASP_eV": 3.44, "dft_eV": 3.44, "difference_as_percent": -0.1}, "search_by_charge": {"0": "It found no state more than 0.05 eV lower.", "−1": "It found no state more than 0.05 eV lower.", "−2": "It found no state more than 0.05 eV lower."}}, "g0w0": {"method": "Our DFT code ran G₀W₀ from r²SCAN, without spin–orbit coupling, on the host's own cell, with a k-mesh of 3×3×3, and on the defect's closed shells, with the supercell's 48 sites and one k-point. A closed shell's quasiparticle gives the level with the atoms held, and our own code corrects that for the cell's size, taking its charge as a point. VASP's energy of the relaxation that follows is added where an electron leaves, and subtracted where one arrives. A level that takes several electrons at once is the mean of its steps. These levels weren't converged in the cell's size or checked against measurements, and a d or f level can depend strongly on the functional from which G₀W₀ starts.", "host's_gap_eV": 1.07, "levels": {"(0/−1)": {"r²SCAN+rVV10's_level_as_percent_of_HSE06's_gap": 0, "G₀W₀'s_level_above_its_valence_band_eV": 0.12, "as_percent_of_its_gap": 11, "steps": [{"from_charge": 0, "to_charge": -1, "G₀W₀'s_level_with_the_atoms_held_eV": 0.2, "r²SCAN+rVV10's_relaxation_energy_eV": 0.09}]}, "(−1/−2)": {"r²SCAN+rVV10's_level_as_percent_of_HSE06's_gap": 47, "G₀W₀'s_level_above_its_valence_band_eV": 0.48, "as_percent_of_its_gap": 45, "steps": [{"from_charge": -2, "to_charge": -1, "G₀W₀'s_level_with_the_atoms_held_eV": 0.29, "r²SCAN+rVV10's_relaxation_energy_eV": 0.19}]}}}}, "HSE06": {"method": {"name": "HSE06 supercell at one k-point, with the atoms relaxed from where r²SCAN+rVV10 left them after a search in PBEsol, and corrected for its size", "program": "Our DFT code, after the semilocal runs in VASP 6.6.1, with our own scripts for the search, the relaxations and the size correction", "known_error": "As it's run here, against 18 measured levels of s and p elements on a site (13 in Si or Ge), this method was 0.08 eV off on average, or 9% of the gap (36% at worst), and mostly too high, where guessing mid-gap is 32% off. That passed our mark. The tests of the method as it's run here weren't blind: the calculation, and our rules for which values count, were refined after results on those cases had been seen, though nothing was fitted to them."}, "values": {"host_band_gap_eV": 1.04, "stable_charges": [0, -1, -2], "further_charges_may_be_stable": true, "transition_levels": [{"charges": "0/-1", "above_valence_band_eV": null, "below_conduction_band_eV": null}, {"charges": "-1/-2", "above_valence_band_eV": 0.43, "below_conduction_band_eV": 0.61}], "capture_of_a_carrier": {"charge_before": -1, "captures": "electron", "zero_phonon_line_eV": 0.61, "relaxation_energy_eV": 0.23, "mean_phonon_energy_meV": 31, "huang_rhys_factor": 7.5, "classical_barrier_to_nonradiative_capture_eV": 0.16, "emission_peak_if_radiative_eV": 0.38, "emission_width_at_300_K_eV": 0.27}}}, "DD-RSH-CAM": {"method": {"name": "DD-RSH-CAM supercell at one k-point, with the atoms relaxed from where r²SCAN+rVV10 left them after a search in PBEsol, and corrected for its size", "program": "Our DFT code, after the semilocal runs in VASP 6.6.1, with our own scripts for the search, the relaxations and the size correction", "known_error": "As it's run here, against 16 measured levels of s and p elements on a site (13 in Si or Ge), this method was 0.10 eV off on average, or 10% of the gap (42% at worst), and mostly too high, where guessing mid-gap is 31% off. That passed our mark. It gave no value for 2 more. The tests of the method as it's run here weren't blind: the calculation, and our rules for which values count, were refined after results on those cases had been seen, though nothing was fitted to them."}, "values": {"host_band_gap_eV": 1.15, "stable_charges": [0, -1, -2], "further_charges_may_be_stable": true, "transition_levels": [{"charges": "0/-1", "above_valence_band_eV": 0.06, "below_conduction_band_eV": 1.09}, {"charges": "-1/-2", "above_valence_band_eV": 0.51, "below_conduction_band_eV": 0.65}], "capture_of_a_carrier": {"charge_before": -1, "captures": "electron", "zero_phonon_line_eV": 0.65, "relaxation_energy_eV": 0.22, "mean_phonon_energy_meV": 30, "huang_rhys_factor": 7.4, "classical_barrier_to_nonradiative_capture_eV": 0.2, "emission_peak_if_radiative_eV": 0.43, "emission_width_at_300_K_eV": 0.27}}}}, "formation_energy_from_the_elements_in_mid_gap": {"about": "The guest comes from its element at 0 K, and any atom that it replaces returns to its own, so no compound limits their chemical potentials. The Fermi level is in the middle of HSE06's gap, and each method has its own lowest charge there. The elements have r²SCAN's structures and magnetic orders in each method, but for weak moments and moves worth under 0.05 eV, and any change that r²SCAN found in a larger supercell is added in each. Unless it's noted otherwise, the r²SCAN and rev-vdW-DF2 values are VASP's, shifted by our DFT code's difference from it on single points in r²SCAN. The HSE06 value comes from the same code and supercells as its levels, with no dispersion forces. The rev-vdW-DF2 value comes from single points in VASP on r²SCAN's structures and spins, at each charge within 0.5 eV of the lowest in r²SCAN. HSE06's and rev-vdW-DF2's formation energies haven't been checked against measurements.", "r²SCAN+rVV10": {"program": "VASP, shifted towards our DFT code", "charge": -2, "energy_eV": 3.44}, "HSE06": {"program": "our DFT code", "charge": -2, "energy_eV": 3.56, "by_charge_with_fermi_level_at_valence_band_top_eV": {"−1": 4.17, "−2": 4.6}}, "rev-vdW-DF2": {"program": "VASP, shifted towards our DFT code", "charge": -2, "energy_eV": 2.93}, "agreement": {"on_the_sign": "they agree", "spread_eV": 0.63, "spread_as_percent_of_the_mean_size": 19}}, "explaining_quantities": {"about": "These are for the first supercell, and the charges that came out stable, except those whose energy is only an estimate. Each functional relaxes from the last one's structure, and stops once it's predicted to gain under 8 meV more (16 in r²SCAN, after its first step), so distances may be a few hundredths of an Å off its own minimum, or still the last one's. One k-point can split bonds that should be equal, by as much as 6% for a soft centre in a narrow gap, and so a splitting of that size doesn't show a real distortion. A guest's move off its site may be false too. Orbitals are Kohn–Sham ones at the supercell's one k-point, which misses the band edges, and count from that functional's own valence-band top with no correction for the cell's charge, so they aren't transition levels. The nearest atoms needn't all be bonded.", "host_band_edges_on_r²SCAN+rVV10's_structure_with_the_mean_potentials_aligned": {"r²SCAN+rVV10": {"valence_band_top_eV": 0.0, "conduction_band_bottom_eV": 0.74}, "HSE06": {"valence_band_top_eV": -0.17, "conduction_band_bottom_eV": 0.87}}, "host_static_permittivity_in_r²SCAN_principal_values": [13.6, 13.6, 13.6], "r²SCAN+rVV10": {"moments_and_shares": "within VASP's atomic spheres", "nearest_atoms_of_the_replaced_atom_Å": {"Al": [2.48], "In": [2.62, 2.62, 2.63]}, "by_charge": {"0": {"no_atom_moved_in_this_functional": true, "nearest_atoms_Å": {"Al": [2.12], "In": [2.3, 2.33, 2.45]}, "guest_off_its_site_Å": 0.16, "largest_move_of_a_host_atom_Å": 0.4, "the_cell's_moment_μB": 0, "highest_filled_orbital": {"eV": -0.35, "percent_on_the_guest": 5}, "lowest_empty_orbital": {"eV": -0.13, "percent_on_the_guest": 19}}, "-1": {"no_atom_moved_in_this_functional": true, "nearest_atoms_Å": {"Al": [2.11], "In": [2.28, 2.3, 2.35]}, "guest_off_its_site_Å": 0.11, "largest_move_of_a_host_atom_Å": 0.39, "the_cell's_moment_μB": 1, "moment_on_the_guest_μB": 0.17, "highest_filled_orbital": {"eV": -0.27, "percent_on_the_guest": 8}, "lowest_empty_orbital": {"eV": 0.2, "percent_on_the_guest": 18}}, "-2": {"no_atom_moved_in_this_functional": true, "nearest_atoms_Å": {"Al": [2.1], "In": [2.25, 2.25, 2.26]}, "guest_off_its_site_Å": 0.04, "largest_move_of_a_host_atom_Å": 0.39, "the_cell's_moment_μB": 0, "highest_filled_orbital": {"eV": -0.11, "percent_on_the_guest": 16}, "lowest_empty_orbital": {"eV": 2.16, "percent_on_the_guest": 0}}}}, "HSE06": {"moments_and_shares": "Hirshfeld's and Voronoi's, in our DFT code", "nearest_atoms_of_the_replaced_atom_Å": {"Al": [2.48], "In": [2.62, 2.62, 2.63]}, "by_charge": {"-1": {"nearest_atoms_Å": {"Al": [2.12], "In": [2.28, 2.31, 2.36]}, "guest_off_its_site_Å": 0.1, "largest_move_of_a_host_atom_Å": 0.38, "the_cell's_moment_μB": 1, "moment_on_the_guest_μB": 0.28, "highest_filled_orbital": {"eV": -0.3, "percent_on_the_guest": 11}, "lowest_empty_orbital": {"eV": 0.49, "percent_on_the_guest": 26}}, "-2": {"nearest_atoms_Å": {"Al": [2.1], "In": [2.25, 2.25, 2.26]}, "guest_off_its_site_Å": 0.04, "largest_move_of_a_host_atom_Å": 0.39, "the_cell's_moment_μB": 0, "highest_filled_orbital": {"eV": -0.15, "percent_on_the_guest": 20}, "lowest_empty_orbital": {"eV": 2.5, "percent_on_the_guest": 1}}}}, "DD-RSH-CAM": {"moments_and_shares": "Hirshfeld's and Voronoi's, in our DFT code", "nearest_atoms_of_the_replaced_atom_Å": {"Al": [2.48], "In": [2.62, 2.62, 2.63]}, "by_charge": {"0": {"nearest_atoms_Å": {"Al": [2.14], "In": [2.32, 2.37, 2.52]}, "guest_off_its_site_Å": 0.19, "largest_move_of_a_host_atom_Å": 0.4, "the_cell's_moment_μB": 0, "highest_filled_orbital": {"eV": -0.38, "percent_on_the_guest": 6}, "lowest_empty_orbital": {"eV": 0.33, "percent_on_the_guest": 28}}, "-1": {"nearest_atoms_Å": {"Al": [2.12], "In": [2.28, 2.31, 2.36]}, "guest_off_its_site_Å": 0.1, "largest_move_of_a_host_atom_Å": 0.38, "the_cell's_moment_μB": 1, "moment_on_the_guest_μB": 0.28, "highest_filled_orbital": {"eV": -0.28, "percent_on_the_guest": 12}, "lowest_empty_orbital": {"eV": 0.58, "percent_on_the_guest": 26}}, "-2": {"nearest_atoms_Å": {"Al": [2.1], "In": [2.25, 2.26, 2.26]}, "guest_off_its_site_Å": 0.04, "largest_move_of_a_host_atom_Å": 0.39, "the_cell's_moment_μB": 0, "highest_filled_orbital": {"eV": -0.11, "percent_on_the_guest": 21}, "lowest_empty_orbital": {"eV": 2.53, "percent_on_the_guest": 1}}}}}, "structure": {"host": {"relaxed_in": "r²SCAN+rVV10", "relaxed_by": "our DFT code", "cell": {"a": 5.973}, "sites": [["In", "3c", 0, 0.5, 0.5], ["Al", "1a", 0, 0, 0], ["As", "4e", 0.2392, 0.2392, 0.2392]], "starting_structure": "an ordered model of a disordered alloy, made by putting other elements into a structure from the Materials Project or the Crystallography Open Database and relaxing it with the learned potential PET-OMat"}, "defect_in_r²SCAN+rVV10": {"supercell_vectors_Å": [[-5.973, -5.973, 5.973], [-5.973, 5.973, 5.973], [-5.973, 0.0, -11.945]], "the_16_nearest_atoms_from_the_guest_by_charge_Å": {"0": [["Al", -1.19, -1.25, -1.23], ["In", -1.14, 1.27, 1.54], ["In", 1.6, 1.23, -1.15], ["In", 1.59, -1.12, 1.49], ["As", -2.73, 0.01, -2.77], ["As", -2.72, -2.79, 0.05], ["As", 0.07, -2.79, -2.75], ["As", 0.17, 3.02, -2.65], ["As", -2.66, 3.03, 0.15], ["As", 0.11, -2.71, 3.11], ["As", 3.17, -2.74, 0.06], ["As", -2.75, 0.05, 3.24], ["As", 3.27, 0.03, -2.79], ["As", 0.1, 3.04, 3.14], ["As", 3.17, 3.05, 0.04], ["As", 3.24, 0.03, 3.18]], "-1": [["Al", -1.2, -1.23, -1.23], ["In", -1.17, 1.32, 1.45], ["In", 1.5, 1.29, -1.17], ["In", 1.49, -1.14, 1.41], ["As", -2.75, -2.78, 0.02], ["As", -2.75, 0.01, -2.78], ["As", 0.04, -2.78, -2.78], ["As", 0.13, 3.06, -2.71], ["As", -2.72, 3.08, 0.12], ["As", 0.09, -2.73, 3.09], ["As", 3.15, -2.76, 0.05], ["As", -2.77, 0.06, 3.17], ["As", 3.2, 0.06, -2.8], ["As", 0.04, 3.06, 3.1], ["As", 3.13, 3.07, 0.01], ["As", 3.17, 0.01, 3.13]], "-2": [["Al", -1.2, -1.22, -1.21], ["In", 1.34, -1.21, 1.35], ["In", -1.19, 1.36, 1.34], ["In", 1.34, 1.35, -1.21], ["As", -2.78, 0.0, -2.79], ["As", 0.01, -2.79, -2.79], ["As", -2.79, -2.79, 0.0], ["As", 3.09, -2.78, 0.06], ["As", -2.77, 0.07, 3.1], ["As", 0.06, -2.78, 3.11], ["As", 3.1, 0.08, -2.79], ["As", -2.79, 3.12, 0.06], ["As", 0.07, 3.12, -2.79], ["As", 3.06, 3.08, -0.03], ["As", 3.07, -0.04, 3.07], ["As", -0.04, 3.08, 3.08]]}}}, "notes": {"on all the methods": ["Charges from 0 to −2 were calculated, in a supercell of 48 atoms whose images lie 10.3 Å apart. There, at one mean-value k-point, away from Γ, VASP relaxed 39 defect structures with PBEsol, and then, with r²SCAN+rVV10, the best at each charge that the defect held. A relaxation stops, often at its first step in the second functional, once it is predicted to gain under 4 meV more in the first or 8 meV in the second (16 after its first step), and that gain is counted. One that runs out of steps may have up to 50 meV left. The size correction (after Kumagai and Oba) uses a static permittivity of 13.6. Of the structures in PBEsol, 28 began from random distortions, at charges of 0, −1 and −2. Where PBEsol left other forms near the best there, the lowest few were relaxed in r²SCAN+rVV10 too. That stage found no clearly lower state that is counted.", "With r²SCAN+rVV10, VASP also ran the states that are stable or nearly so in a larger supercell, of 96 atoms whose images lie 14.6 Å apart, but at a charge of 0, a carrier that was held in the first cell didn't stay localised there by our test, which can be too strict. So they all keep the first cell's energies, of which that state's is less sure than usual.", "Only the nearest neighbours are listed, so longer bonds may be left out.", "Every value leaves out spin–orbit coupling, which in r²SCAN+rVV10 narrows the host's gap by 0.10 eV (14%).", "The host was relaxed with its symmetry kept. On a coarser k-mesh that both codes took, VASP's gap with the supercell's PAW files differs from our DFT code's in HSE06 by −0.013 eV (−1.3%), and in DD-RSH-CAM by −0.074 eV (−6.4%). The conduction-band bottom is set by our DFT code's gap, so depths below it from VASP's cells would change by as much against VASP's own.", "DD-RSH-CAM's share of exact exchange comes from the electronic permittivity in r²SCAN, and wasn't made self-consistent. Fitted to the screening in the random-phase approximation on r²SCAN's bands, its inverse range is 1.17 Å⁻¹.", "The search can still miss a lower structure. In 91 settled defects of a random sample, twelve further random starting structures at each charge that they held lowered the least energy at some Fermi level by over 0.1 eV in 11, in r²SCAN's first supercell. The median of those falls was 0.4 eV (17% of the gap), and the largest 1.9 eV. Counting unstable charges too, 27 of 424 states fell by over 0.1 eV. This record's values include no such further random structures.", "These energies are the first supercell's alone, at one k-point. ", "To scale any error here, 0.1 eV is 9.6% of this crystal's gap in HSE06. The tests and other runs of ours that the methods' notes cite mostly used earlier builds of the programs."], "on r²SCAN+rVV10": ["Aligned by the mean electrostatic potential, HSE06's valence-band top lies 0.17 eV below r²SCAN+rVV10's, and its conduction-band bottom 0.12 eV above r²SCAN+rVV10's, whose gap is 0.74 eV with the supercell's settings. Unless it is said below, a deep level stays put while those edges move, so its depth changes by that edge's shift.", "At a charge of −2, it has 1 Al at 2.10 Å and 3 In at 2.25 Å, where As had 1 Al at 2.47 Å and 3 In at 2.63 Å. At a charge of −1, with one unpaired electron and 43% of the atoms' spin on one B and one In, it has 1 Al at 2.11 Å and 3 In at 2.28 to 2.35 Å, where As had 1 Al at 2.47 Å and 3 In at 2.63 Å. At a charge of 0, it has 1 Al at 2.12 Å and 3 In at 2.30 to 2.45 Å, where As had 1 Al at 2.47 Å and 3 In at 2.63 Å.", "These energies put the crystal 8 meV per atom above its competing phases of other formulas, which is within the functional's error, so it is taken as level with them, which narrows the chemical potentials' range or fixes them.", "At a charge of −1 the defect can capture an electron from the conduction-band bottom, which frees 0.55 eV. The atoms then move, by 3.0 amu^½ Å in mass-weighted distance, and give 0.19 eV to phonons, so the emission peaks at 0.37 eV. Of that relaxation, 0.04 eV is the correction for the cell's size, mostly for the ions' polarisation beyond it. The motion and its forces are only those within the cell. By the forces that set off that motion, the phonons' mean energy is 31 meV, and so the Huang–Rhys factor is 5.9. That makes the band 0.18 eV wide at half its height in the cold, and 0.24 eV at 300 K. The two states' parabolas cross 0.18 eV up, which is the classical barrier to capture without light. Any error in HSE06's gap passes into these energies. Stiff modes rule the phonons' mean energy, so the Huang–Rhys factor is a lower bound. In our tests of an earlier version of this method in GaN, emission peaks were 0.15 to 0.9 eV too low, or 4 to 26% of its gap. This capture's relaxation rests on one k-point in the first supercell, and has no usable check on more. ", "No run was made at a positive charge, since the search stops where PBEsol shows no level of the defect's own for more holes, so such a state isn't ruled out.", "The chemical potentials rest on energies at 0 K in r²SCAN+rVV10, by our DFT code, of the elements, the host and any competing phases, each relaxed within its symmetry and searched for lower magnetic states in small cells. Those phases were picked from lists of known and predicted crystals by earlier calculations and learned potentials' estimates, so one may have been missed. Unmeasured cells that seem to be only the host with a little of the guest weren't counted."], "on HSE06": ["Our DFT code then relaxed the perfect cell and three of the defect's structures in HSE06, on the same lattice but without dispersion forces. The perfect cell's atoms hardly moved. The valence-band top and the gap of 1.04 eV are HSE06's by our DFT code for the crystal's own cell, whose atoms were relaxed likewise, but on a k-mesh and with its symmetry kept. That hardly changed the gap.", "At each structure's end our DFT code searched for a lower electronic state, with the net spin free. The atoms were held in that search, so it can miss a state that is lower only once they have moved. For the states that count it found none more than 0.03 eV lower.", "As the Fermi level rises through the gap, the defect's charge goes from 0 to −1, then −2. (0/−1) isn't settled: at a charge of 0, a further hole may well be held like the one before it, but this method can't show by how much. (−1/−2) lies 0.43 eV above the valence-band top and 0.61 eV below the conduction-band bottom. It isn't known whether the defect can turn positive.", "Counting from the valence-band top, the study from r²SCAN+rVV10's energies, in the same gap, has (0/−1) at 0.00 eV; (−1/−2) at 0.49 eV.", "At a charge of −2, it has 1 Al at 2.10 Å and 3 In at 2.25 Å, where As had 1 Al at 2.47 Å and 3 In at 2.63 Å. At a charge of −1, with one unpaired electron and 40% of the atoms' spin on one B and one In, it has 1 Al at 2.12 Å and 3 In at 2.28 to 2.36 Å, where As had 1 Al at 2.47 Å and 3 In at 2.63 Å.", "The defect's own relaxation in HSE06 gained 0.04 eV at 0, 0.01 eV at −1 and 0.01 eV at −2.", "At a charge of −1 the defect can capture an electron from the conduction-band bottom, which frees 0.61 eV. The atoms then move, by 3.1 amu^½ Å in mass-weighted distance, and give 0.23 eV to phonons, so the emission peaks at 0.38 eV. Of that relaxation, 0.04 eV is the correction for the cell's size, mostly for the ions' polarisation beyond it. The motion and its forces are only those within the cell. By the forces that set off that motion, the phonons' mean energy is 31 meV, and so the Huang–Rhys factor is 7.5. That makes the band 0.20 eV wide at half its height in the cold, and 0.27 eV at 300 K. The two states' parabolas cross 0.16 eV up, which is the classical barrier to capture without light. Any error in HSE06's gap passes into these energies. Stiff modes rule the phonons' mean energy, so the Huang–Rhys factor is a lower bound. This hybrid's light, as it's calculated here, wasn't checked against measurement. This capture's relaxation rests on one k-point in the first supercell, and has no usable check on more. ", "These further numbers aren't settled. By HSE06's own states, at 0, −1 and −2, (0/−1) lies 0.01 eV inside the valence band."], "on DD-RSH-CAM": ["Our DFT code then relaxed the perfect cell and three of the defect's structures in DD-RSH-CAM, on the same lattice but without dispersion forces. The perfect cell's atoms hardly moved. The valence-band top and the gap of 1.15 eV are DD-RSH-CAM's by our DFT code for the crystal's own cell, whose atoms were relaxed likewise, but on a k-mesh and with its symmetry kept. That hardly changed the gap. DD-RSH-CAM's share of exact exchange falls from 100% at short range to 9% at long range, which is the inverse of the crystal's electronic permittivity, and is half way between at 0.4 Å.", "At each structure's end our DFT code searched for a lower electronic state, with the net spin free. The atoms were held in that search, so it can miss a state that is lower only once they have moved. For the states that count it found none more than 0.03 eV lower.", "As the Fermi level rises through the gap, the defect's charge goes from 0 to −1, then −2. (0/−1) lies 0.06 eV above the valence-band top and 1.09 eV below the conduction-band bottom. (−1/−2) lies 0.51 eV above the valence-band top and 0.65 eV below the conduction-band bottom. No positive state was found to be stable in the gap.", "Counting from the valence-band top, the study from r²SCAN+rVV10's energies, in HSE06's gap of 1.0 eV, has (0/−1) at 0.00 eV; (−1/−2) at 0.49 eV. That puts (0/−1) 1.04 eV and (−1/−2) 0.55 eV below HSE06's conduction-band bottom.", "At a charge of −2, it has 1 Al at 2.10 Å and 3 In at 2.26 Å, where As had 1 Al at 2.47 Å and 3 In at 2.63 Å. At a charge of −1, with one unpaired electron and 40% of the atoms' spin on one B and one In, it has 1 Al at 2.12 Å and 3 In at 2.28 to 2.36 Å, where As had 1 Al at 2.47 Å and 3 In at 2.63 Å. At a charge of 0, it has 1 Al at 2.14 Å and 3 In at 2.32 to 2.52 Å, where As had 1 Al at 2.47 Å and 3 In at 2.63 Å.", "The defect's own relaxation in DD-RSH-CAM gained 0.04 eV at 0, 0.01 eV at −1 and 0.00 eV at −2.", "At a charge of −1 the defect can capture an electron from the conduction-band bottom, which frees 0.65 eV. The atoms then move, by 3.1 amu^½ Å in mass-weighted distance, and give 0.22 eV to phonons, so the emission peaks at 0.43 eV. Of that relaxation, 0.04 eV is the correction for the cell's size, mostly for the ions' polarisation beyond it. The motion and its forces are only those within the cell. By the forces that set off that motion, the phonons' mean energy is 30 meV, and so the Huang–Rhys factor is 7.4. That makes the band 0.19 eV wide at half its height in the cold, and 0.27 eV at 300 K. The two states' parabolas cross 0.20 eV up, which is the classical barrier to capture without light. Any error in DD-RSH-CAM's gap passes into these energies. Stiff modes rule the phonons' mean energy, so the Huang–Rhys factor is a lower bound. This hybrid's light, as it's calculated here, wasn't checked against measurement. This capture's relaxation rests on one k-point in the first supercell, and has no usable check on more. ", "No run was made at a positive charge, since the search stops where PBEsol shows no level of the defect's own for more holes, so such a state isn't ruled out."]}, "run_times": ["HSE06 single point, with a search for lower states, in our DFT code, 2 runs (48 atoms): 110 to 430 s each on 8 vCPUs (AMD EPYC, Intel Xeon).", "HSE06 relaxation, with a search for lower states, in our DFT code, 4 runs (48 atoms): 231 to 514 s each on 8 vCPUs (AMD EPYC, Intel Xeon).", "HSE06 band edges of the host in our DFT code (8 atoms): 7 s on 16 vCPUs (AMD EPYC).", "HSE06 relaxation of the host's own cell in our DFT code (8 atoms): 22 s on 8 vCPUs (Intel Xeon).", "HSE06 band edges of the host in our DFT code (8 atoms): 18 s on 8 vCPUs (AMD EPYC).", "DD-RSH-CAM single point, with a search for lower states, in our DFT code, 2 runs (48 atoms): 150 to 754 s each on 8 vCPUs (Intel Xeon).", "DD-RSH-CAM relaxation, with a search for lower states, in our DFT code, 4 runs (48 atoms): 220 to 772 s each on 8 vCPUs (AMD EPYC, Intel Xeon).", "DD-RSH-CAM band edges of the host in our DFT code (8 atoms): 8 s on 16 vCPUs (AMD EPYC).", "DD-RSH-CAM relaxation of the host's own cell in our DFT code (8 atoms): 57 s on 8 vCPUs (Intel Xeon).", "DD-RSH-CAM band edges of the host in our DFT code (8 atoms): 63 s on 8 vCPUs (Intel Xeon).", "HSE06 single point of a reference in our DFT code, 2 runs (2 to 12 atoms): 18 to 28 s each on 8 vCPUs (AMD EPYC).", "r²SCAN+rVV10 single point, with a search for lower states, in our DFT code, 4 runs (48 atoms): 44 to 162 s each on 8 vCPUs (AMD EPYC, Intel Xeon).", "r²SCAN+rVV10 single point of a reference in our DFT code, 2 runs (2 to 12 atoms): 4 to 8 s each on 8 vCPUs (AMD EPYC, Intel Xeon).", "G₀W₀ of the host in our DFT code (8 atoms): 101 s on 16 vCPUs (Intel Xeon).", "G₀W₀ of a doped supercell in our DFT code, 2 runs (48 atoms): 145 to 526 s each on 16 vCPUs (Intel Xeon)."]}